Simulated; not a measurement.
{"formula": "C9H9NO3", "space_group": "P-1", "property": "electric field gradients and quadrupole couplings", "method": {"name": "r²SCAN+rVV10", "program": "dft", "known_error": "In our tests on 74 crystals, 83 quadrupole couplings of various elements lay typically 10% from the measured ones, and within 25% four times in five, though small ones can be far off."}, "notes": ["The gradients are for atoms at rest. Vzz is the tensor's principal value of largest size. A coupling is the size of eQVzz/h, for the isotope's tabulated quadrupole moment Q (Stone, IAEA, INDC(NDS)-0833, 2021). A site's number counts its element's sites in the structure's order.", "Our tests had no ²H, and no ¹⁴N in a molecule. Where water or a CH₃, NH₃ or NH₄ group turns, a measured coupling is an average, and can be far smaller."], "caution": "Some of these results are doubtful; see the notes after them.", "structure": {"cell": {"a": 5.546, "b": 8.226, "c": 9.309, "alpha": 105.48, "beta": 90.8, "gamma": 98.91}, "sites": [["C", "2i", 0.0114, 0.3532, 0.1948], ["C", "2i", 0.0716, 0.1879, 0.9429], ["C", "2i", 0.1371, 0.7611, 0.109], ["C", "2i", 0.1406, 0.2466, 0.0961], ["C", "2i", 0.1814, 0.0188, 0.697], ["C", "2i", 0.1939, 0.5967, 0.8591], ["C", "2i", 0.214, 0.0783, 0.8471], ["C", "2i", 0.2661, 0.4286, 0.618], ["C", "2i", 0.2673, 0.6558, 0.0118], ["H", "2i", 0.0428, 0.0448, 0.6275], ["H", "2i", 0.0714, 0.397, 0.3118], ["H", "2i", 0.0798, 0.3572, 0.5986], ["H", "2i", 0.1979, 0.8055, 0.2261], ["H", "2i", 0.2831, 0.5347, 0.5667], ["H", "2i", 0.2987, 0.2071, 0.1381], ["H", "2i", 0.3618, 0.0383, 0.8998], ["H", "2i", 0.3947, 0.3436, 0.5724], ["H", "2i", 0.4256, 0.6153, 0.0522], ["O", "2i", 0.2811, 0.848, 0.4794], ["O", "2i", 0.3312, 0.4921, 0.7745], ["O", "2i", 0.5035, 0.1372, 0.3195], ["N", "2i", 0.3293, 0.9052, 0.6167]], "relaxed_in": "r²SCAN+rVV10", "starting_structure": "a measured one from the Crystallography Open Database"}, "values": {"sites": {"C1": {"Vzz_1e21_V_per_m2": 1.87, "asymmetry": 0.35}, "C2": {"Vzz_1e21_V_per_m2": 1.96, "asymmetry": 0.46}, "C3": {"Vzz_1e21_V_per_m2": 3.36, "asymmetry": 0.13}, "C4": {"Vzz_1e21_V_per_m2": 3.61, "asymmetry": 0.08}, "C5": {"Vzz_1e21_V_per_m2": -2.66, "asymmetry": 1.0}, "C6": {"Vzz_1e21_V_per_m2": -3.76, "asymmetry": 0.18}, "C7": {"Vzz_1e21_V_per_m2": 4.42, "asymmetry": 0.09}, "C8": {"Vzz_1e21_V_per_m2": 4.83, "asymmetry": 0.15}, "C9": {"Vzz_1e21_V_per_m2": 2.39, "asymmetry": 0.36}, "H1": {"Vzz_1e21_V_per_m2": 2.8, "asymmetry": 0.13, "isotope": "2H", "quadrupole_coupling_size_MHz": 0.193, "highest_NQR_line_MHz": 0.151}, "H2": {"Vzz_1e21_V_per_m2": 2.95, "asymmetry": 0.08, "isotope": "2H", "quadrupole_coupling_size_MHz": 0.204, "highest_NQR_line_MHz": 0.157}, "H3": {"Vzz_1e21_V_per_m2": 2.62, "asymmetry": 0.09, "isotope": "2H", "quadrupole_coupling_size_MHz": 0.181, "highest_NQR_line_MHz": 0.14}, "H4": {"Vzz_1e21_V_per_m2": 2.81, "asymmetry": 0.07, "isotope": "2H", "quadrupole_coupling_size_MHz": 0.194, "highest_NQR_line_MHz": 0.149}, "H5": {"Vzz_1e21_V_per_m2": 2.67, "asymmetry": 0.09, "isotope": "2H", "quadrupole_coupling_size_MHz": 0.184, "highest_NQR_line_MHz": 0.142}, "H6": {"Vzz_1e21_V_per_m2": 2.79, "asymmetry": 0.06, "isotope": "2H", "quadrupole_coupling_size_MHz": 0.193, "highest_NQR_line_MHz": 0.148}, "H7": {"Vzz_1e21_V_per_m2": 2.79, "asymmetry": 0.03, "isotope": "2H", "quadrupole_coupling_size_MHz": 0.193, "highest_NQR_line_MHz": 0.146}, "H8": {"Vzz_1e21_V_per_m2": 2.68, "asymmetry": 0.08, "isotope": "2H", "quadrupole_coupling_size_MHz": 0.185, "highest_NQR_line_MHz": 0.142}, "H9": {"Vzz_1e21_V_per_m2": 2.85, "asymmetry": 0.07, "isotope": "2H", "quadrupole_coupling_size_MHz": 0.197, "highest_NQR_line_MHz": 0.151}, "O1": {"Vzz_1e21_V_per_m2": -21.3, "asymmetry": 0.86, "isotope": "17O", "quadrupole_coupling_size_MHz": 13.2, "highest_NQR_line_MHz": 3.56}, "O2": {"Vzz_1e21_V_per_m2": 16.7, "asymmetry": 0.56, "isotope": "17O", "quadrupole_coupling_size_MHz": 10.3, "highest_NQR_line_MHz": 2.93}, "O3": {"Vzz_1e21_V_per_m2": -20.9, "asymmetry": 0.87, "isotope": "17O", "quadrupole_coupling_size_MHz": 12.9, "highest_NQR_line_MHz": 3.5}, "N": {"Vzz_1e21_V_per_m2": -2.47, "asymmetry": 0.44, "Vzz_axis": "at 60° to its shortest bond (to O)", "isotope": "14N", "quadrupole_coupling_size_MHz": 1.22, "highest_NQR_line_MHz": 1.05}}}, "ground_state": {"method": "r²SCAN+rVV10", "program": "dft", "energy_above_hull_meV_per_atom": 374, "magnetic_order": "none"}, "notes_on_the_results": {"notes": ["By Löwdin's projections, N's p orbital along the axis of Vzz holds 1.13 electrons, and the two across it 1.07 each on average. These counts move charge from anions to cations, so they compare only between sites with like neighbours, and to about 0.03 electron. In our tests an imbalance of under 0.2 electron followed the gradient poorly.", "Where the asymmetry is near 1, Vzz's sign and axis say little.", "The remaining notes are on the crystal's structure and ground state.", "Its volume ends 5% smaller than in the measured structure from which it began. The calculation leaves out thermal and zero-point expansion.", "In our tests on crystals of molecules, so narrow a gap in r²SCAN+rVV10 was typically 25 to 40% narrower than HSE06's, which may itself be too narrow."]}, "run_times": {"this_property": ["r²SCAN+rVV10 single point with electric field gradients (44 atoms, 96 k-points): 14 s on 16 vCPUs (AMD EPYC).", "r²SCAN+rVV10 single point (44 atoms, 96 k-points): 20 s on 16 vCPUs (AMD EPYC).", "Together these used 9.1 vCPU-minutes."]}}